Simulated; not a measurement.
{"material": "amorphous SiO₂/largely crystalline HfO₂ with an oxide layer of 75% Pb and 25% Cs", "family": "dipole layers between amorphous silica and largely crystalline hafnia", "design": {"dopant": "Cs", "codopant": "Pb", "share": 75}, "added_cations_1e14_per_cm2": {"Cs": 1.81, "Pb": 5.44}, "method": "Learned potentials made this structure. NEP89 quenched the two films, and PET-MAD relaxed them, and then, with every mass set to 25 u, melted the middle of the stack at 5000 K, held it at 3200 K for 4.5 ps, cooled it to 1400 K in 9 ps and then to 100 K, and relaxed it. r²SCAN at 500 eV (PAW, Γ point, dipole correction) then relaxed it for up to 12 steps, towards 0.12 eV/Å. Atoms tagged 0 stayed where the potentials put them, and those tagged 2 moved as one body. The undoped stacks' and crystalline oxides' values were calculated beforehand in the DFT code, with the same PAW files. A threshold shift is the vacuum step of a blank, which is the same stack with a layer of HfO₂, less this stack's.", "check_against_measurements": "This method missed its check: for six elements, differences between mean shifts were 0.32 V off, where 0.25 was allowed and predicting no change gives 0.44. That supports a large change's direction, and not its size. The other quantities are unchecked. No measured shift was compared for Cs. No measured shift was compared for Pb.", "limits": "There is no silicon channel, gate metal or fixed charge, and the layer was put at the interface by hand. The potentials have no explicit long-range electrostatics. PET-MAD's energies favour large dipoles more than r²SCAN's do, so it probably exaggerates differences between layers. The slab's free faces can set its gap. The melt's height is fixed by an assumed volume for each oxide, which the added thickness mostly repeats.", "note": "This is one small glass. Its step scatters from glass to glass by 0.6 to 1.2 V, depending on the layer, so only the mean of many is a prediction. A state's shares are as the DFT code divides it among the atoms, and another division would give other shares.", "zero_of_the_shifts": "The blank only adds HfO₂ to HfO₂, which should shift nothing, yet its vacuum step lies 0.26 ± 0.05 V from that of the stack with no layer, for an unknown cause. So the zero of these shifts is unsure by about that much, and those from the blank were mostly more negative than the measured ones.", "threshold_shift_of_all_cells_V": {"mean": -1.32, "standard_error": 0.08, "cells": 127, "mean_from_the_stack_with_no_layer": -1.052}, "r2SCAN": {"vacuum_step_hafnia_less_silica_eV": -0.604, "slab_gap_eV": 3.09, "highest_filled_state_shares": {"O": 0.73, "Si": 0.01, "Hf": 0.03, "Pb": 0.22, "Cs": 0.0}, "lowest_empty_state_shares": {"O": 0.41, "Si": 0.02, "Hf": 0.07, "Pb": 0.46, "Cs": 0.05}, "threshold_shift_V": -1.076, "largest_force_left_eV_per_angstrom": 0.09, "dopants": {"Cs": {"effective_coordination_number": 5.21, "oxygen_bond_angstrom": 3.178, "share_of_its_oxygens_on_Si": 0.64, "share_of_its_oxygens_on_Hf": 0.36}, "Pb": {"effective_coordination_number": 3.49, "oxygen_bond_angstrom": 2.338, "share_of_its_oxygens_on_Si": 0.5, "share_of_its_oxygens_on_Hf": 0.56}}, "Si_O_Si_bridges": 44, "oxygens_on_one_Si": 8, "O_O_bonds": 0}, "structure_from_the_learned_potentials": {"cell_angstrom": [10.5, 10.5, 30.0], "elements": "O O Si O O Si O Si Si O O O Si O O O O O O O O O O Si O O O O O Si Si O Si Si O O O O Si O O O O Si Si O Si Si Si O O Si Si O Si O O O Si O O O Si O Si O O Si O O O Si O O Hf O O O Hf O Hf O O O O O O Hf O O Hf O O O O O Hf O Hf O Hf O Hf O Hf Hf O Hf Hf Hf O Hf O O Hf O O Hf O Hf O Hf O O O O O O O O Hf Hf O Hf O O O O Hf O Hf O O O O Pb Cs O O O O Pb Pb O Cs Pb Pb Pb O", "tags": "101110010000011110111100011001100101111000100010100000101101001000011010121221211211122112111121122211222212222121212122112212211112111222211212111111111111111", "positions_angstrom": [[6.86, 7.781, 11.543], [4.267, 9.809, 8.813], [2.033, 2.802, 10.473], [9.007, 0.809, 12.977], [0.827, 2.583, 11.53], [1.011, 0.326, 6.766], [6.202, 9.382, 6.893], [7.824, 0.338, 11.993], [4.406, 6.244, 7.235], [1.91, 1.123, 5.665], [3.037, 5.492, 7.626], [6.726, 3.792, 5.205], [10.164, 8.204, 6.653], [1.201, 6.38, 9.837], [8.878, 1.103, 15.586], [2.883, 4.152, 11.059], [8.962, 3.747, 11.357], [7.624, 4.59, 7.623], [2.303, 9.232, 10.482], [6.579, 10.12, 12.734], [10.116, 3.606, 13.822], [2.722, 1.356, 10.074], [8.337, 10.475, 7.884], [10.288, 6.881, 9.195], [7.386, 8.302, 8.932], [1.523, 3.641, 9.178], [8.41, 9.778, 10.891], [5.408, 3.419, 7.487], [9.9, 5.67, 8.189], [2.906, 8.345, 11.73], [5.881, 8.657, 12.581], [10.489, 1.35, 7.472], [3.357, 1.663, 6.191], [1.938, 5.562, 11.049], [8.288, 2.269, 6.552], [2.056, 8.44, 13.101], [3.015, 6.691, 11.521], [6.824, 2.672, 18.918], [7.963, 8.276, 10.445], [9.252, 4.658, 5.701], [2.946, 2.609, 7.472], [0.332, 9.541, 6.04], [4.437, 8.864, 11.854], [2.288, 4.052, 7.801], [7.985, 3.82, 6.233], [8.599, 2.178, 9.187], [7.925, 2.891, 10.456], [4.647, 9.438, 7.272], [2.791, 10.332, 9.369], [0.233, 6.815, 6.018], [1.908, 10.267, 7.99], [6.268, 4.406, 8.476], [8.918, 1.454, 7.79], [4.84, 5.424, 5.869], [10.366, 3.727, 12.273], [10.433, 8.205, 8.268], [0.684, 5.159, 12.01], [6.665, 3.852, 9.952], [7.622, 9.087, 7.547], [9.231, 7.238, 10.396], [4.16, 0.255, 6.419], [5.475, 5.844, 8.443], [9.49, 0.173, 14.417], [4.175, 7.852, 7.025], [10.364, 5.351, 6.657], [8.543, 8.26, 6.494], [1.026, 4.237, 6.8], [1.622, 10.099, 15.67], [2.706, 1.352, 20.463], [4.233, 2.712, 5.275], [7.243, 1.707, 11.328], [5.255, 3.833, 5.89], [0.161, 4.433, 21.112], [6.68, 0.78, 24.734], [7.467, 2.364, 20.718], [6.683, 4.279, 24.744], [1.428, 0.777, 24.735], [7.914, 7.961, 20.547], [2.724, 9.52, 24.366], [4.275, 3.339, 18.501], [6.903, 6.13, 20.591], [9.45, 2.527, 22.975], [9.141, 3.571, 17.27], [2.511, 6.431, 18.774], [0.147, 6.092, 18.948], [9.121, 7.779, 24.787], [6.728, 6.026, 22.783], [1.12, 7.852, 18.04], [5.5, 4.138, 21.16], [6.724, 9.529, 22.777], [1.54, 5.97, 20.588], [6.055, 8.771, 18.638], [0.132, 7.743, 21.19], [1.151, 9.369, 19.315], [6.729, 2.536, 22.781], [3.193, 9.925, 15.258], [9.444, 4.415, 19.125], [1.476, 6.023, 22.783], [2.726, 2.523, 24.368], [6.68, 7.78, 24.736], [6.29, 9.564, 20.512], [7.78, 5.678, 18.624], [7.976, 9.526, 24.361], [4.196, 9.522, 22.975], [0.062, 0.777, 23.261], [7.977, 2.525, 24.365], [5.619, 1.059, 21.078], [7.977, 6.026, 24.368], [2.725, 6.021, 24.37], [0.062, 7.776, 23.262], [3.87, 7.773, 24.793], [6.005, 4.318, 18.072], [3.874, 4.272, 24.795], [2.757, 7.714, 20.898], [5.311, 7.774, 23.265], [6.0, 4.456, 16.202], [4.199, 6.024, 22.982], [0.948, 2.539, 20.583], [1.428, 7.773, 24.738], [0.065, 4.277, 23.265], [2.612, 4.128, 20.714], [2.286, 9.809, 20.87], [9.121, 0.774, 24.786], [9.448, 9.527, 22.969], [5.37, 6.014, 19.152], [3.869, 0.768, 24.788], [1.479, 2.533, 22.782], [1.025, 8.53, 16.05], [4.123, 9.675, 19.975], [3.202, 8.5, 17.69], [4.134, 7.63, 19.348], [5.316, 4.276, 23.269], [9.368, 2.451, 20.047], [4.127, 2.889, 20.379], [8.024, 0.148, 20.356], [4.201, 2.526, 22.981], [1.475, 9.524, 22.779], [9.124, 4.274, 24.789], [5.31, 0.774, 23.263], [1.631, 0.58, 16.955], [9.552, 9.19, 20.261], [1.432, 4.276, 24.743], [5.464, 7.708, 21.154], [9.449, 6.026, 22.979], [0.637, 0.18, 14.514], [3.892, 0.143, 17.634], [2.228, 3.851, 16.391], [0.324, 0.504, 21.134], [8.03, 4.432, 20.757], [5.634, 7.877, 13.951], [0.825, 3.142, 18.728], [9.869, 1.375, 17.812], [8.226, 3.305, 15.234], [9.051, 9.113, 14.395], [5.574, 4.97, 12.818], [3.638, 7.79, 14.991], [0.039, 7.594, 14.011], [7.651, 7.701, 17.402], [9.559, 8.546, 18.34]]}, "structure_after_r2SCAN": {"cell_angstrom": [10.5, 10.5, 30.0], "elements": "O O Si O O Si O Si Si O O O Si O O O O O O O O O O Si O O O O O Si Si O Si Si O O O O Si O O O O Si Si O Si Si Si O O Si Si O Si O O O Si O O O Si O Si O O Si O O O Si O O Hf O O O Hf O Hf O O O O O O Hf O O Hf O O O O O Hf O Hf O Hf O Hf O Hf Hf O Hf Hf Hf O Hf O O Hf O O Hf O Hf O Hf O O O O O O O O Hf Hf O Hf O O O O Hf O Hf O O O O Pb Cs O O O O Pb Pb O Cs Pb Pb Pb O", "tags": "101110010000011110111100011001100101111000100010100000101101001000011010121221211211122112111121122211222212222121212122112212211112111222211212111111111111111", "positions_angstrom": [[6.84, 7.792, 11.521], [4.267, 9.809, 8.813], [2.057, 2.794, 10.445], [9.053, 0.819, 12.88], [0.85, 2.564, 11.493], [1.011, 0.326, 6.766], [6.202, 9.382, 6.893], [7.828, 0.336, 11.957], [4.406, 6.244, 7.235], [1.91, 1.123, 5.665], [3.037, 5.492, 7.626], [6.726, 3.792, 5.205], [10.164, 8.204, 6.653], [1.207, 6.385, 9.822], [9.057, 0.905, 15.465], [2.919, 4.135, 11.0], [8.986, 3.749, 11.339], [7.624, 4.59, 7.623], [2.333, 9.222, 10.459], [6.587, 10.129, 12.714], [10.193, 3.587, 13.78], [2.749, 1.356, 10.049], [8.337, 10.475, 7.884], [10.288, 6.881, 9.195], [7.386, 8.302, 8.932], [1.507, 3.63, 9.16], [8.4, 9.784, 10.848], [5.408, 3.419, 7.487], [9.9, 5.67, 8.189], [2.896, 8.307, 11.708], [5.898, 8.654, 12.607], [10.489, 1.35, 7.472], [3.357, 1.663, 6.191], [1.984, 5.554, 11.006], [8.288, 2.269, 6.552], [1.915, 8.335, 12.969], [3.086, 6.667, 11.438], [7.106, 2.757, 18.553], [7.959, 8.275, 10.444], [9.252, 4.658, 5.701], [2.946, 2.609, 7.472], [0.332, 9.541, 6.04], [4.411, 8.834, 11.952], [2.288, 4.052, 7.801], [7.985, 3.82, 6.233], [8.599, 2.178, 9.187], [7.932, 2.895, 10.455], [4.647, 9.438, 7.272], [2.797, 10.328, 9.367], [0.233, 6.815, 6.018], [1.908, 10.267, 7.99], [6.268, 4.406, 8.476], [8.918, 1.454, 7.79], [4.84, 5.424, 5.869], [10.403, 3.711, 12.226], [10.433, 8.205, 8.268], [0.738, 5.134, 11.975], [6.681, 3.865, 9.946], [7.622, 9.087, 7.547], [9.224, 7.228, 10.388], [4.16, 0.255, 6.419], [5.475, 5.844, 8.443], [9.658, 0.076, 14.22], [4.175, 7.852, 7.025], [10.364, 5.351, 6.657], [8.543, 8.26, 6.494], [1.026, 4.237, 6.8], [1.834, 10.084, 15.336], [2.922, 1.369, 20.153], [4.233, 2.712, 5.275], [7.237, 1.718, 11.315], [5.255, 3.833, 5.89], [0.381, 4.461, 20.765], [6.896, 0.82, 24.378], [7.688, 2.408, 20.365], [6.899, 4.319, 24.388], [1.645, 0.818, 24.379], [8.125, 8.004, 20.209], [2.94, 9.56, 24.01], [4.49, 3.289, 18.189], [7.134, 6.164, 20.252], [9.666, 2.568, 22.619], [9.409, 3.511, 16.944], [2.728, 6.465, 18.448], [0.354, 6.097, 18.616], [9.338, 7.82, 24.431], [6.944, 6.066, 22.427], [1.288, 7.855, 17.746], [5.729, 4.159, 20.798], [6.941, 9.57, 22.421], [1.775, 5.97, 20.253], [6.284, 8.79, 18.29], [0.365, 7.808, 20.829], [1.396, 9.403, 18.943], [6.945, 2.576, 22.425], [3.371, 9.834, 14.866], [9.651, 4.423, 18.774], [1.693, 6.064, 22.427], [2.943, 2.564, 24.012], [6.897, 7.821, 24.38], [6.501, 9.607, 20.157], [7.98, 5.68, 18.276], [8.192, 9.566, 24.005], [4.413, 9.562, 22.619], [0.279, 0.818, 22.905], [8.193, 2.566, 24.009], [5.823, 1.109, 20.711], [8.193, 6.066, 24.012], [2.942, 6.061, 24.014], [0.278, 7.816, 22.906], [4.086, 7.814, 24.437], [6.168, 4.355, 17.754], [4.091, 4.312, 24.439], [2.985, 7.744, 20.561], [5.527, 7.814, 22.909], [6.115, 4.52, 15.889], [4.415, 6.064, 22.626], [1.171, 2.565, 20.25], [1.645, 7.813, 24.382], [0.282, 4.317, 22.909], [2.842, 4.154, 20.392], [2.502, 9.826, 20.521], [9.338, 0.814, 24.43], [9.664, 9.568, 22.613], [5.574, 6.042, 18.823], [4.085, 0.808, 24.432], [1.695, 2.574, 22.426], [1.203, 8.553, 15.791], [4.33, 9.714, 19.578], [3.485, 8.485, 17.283], [4.355, 7.653, 19.011], [5.532, 4.316, 22.913], [9.594, 2.485, 19.719], [4.342, 2.886, 20.077], [8.229, 0.193, 19.998], [4.418, 2.566, 22.625], [1.691, 9.565, 22.423], [9.341, 4.315, 24.433], [5.527, 0.814, 22.907], [1.929, 0.599, 16.593], [9.757, 9.232, 19.93], [1.648, 4.316, 24.387], [5.678, 7.752, 20.797], [9.666, 6.067, 22.623], [0.797, 0.182, 14.236], [4.183, 0.155, 17.254], [2.41, 3.742, 16.027], [0.534, 0.524, 20.774], [8.258, 4.476, 20.433], [5.777, 7.864, 13.982], [1.082, 3.167, 18.401], [10.171, 1.328, 17.558], [8.342, 3.084, 15.055], [9.234, 9.024, 14.106], [5.681, 4.945, 12.912], [3.773, 7.678, 15.004], [0.12, 7.399, 13.938], [7.853, 7.717, 17.05], [9.763, 8.547, 18.018]]}, "run_times": ["melt and quench of 2 cells with the learned potential PET-MAD, 64 runs (159 atoms): 3,173 to 6,071 s each on 4 vCPUs (AMD EPYC).", "r²SCAN relaxation, 127 runs (159 atoms): 117 to 1,198 s each on 16 vCPUs (AMD EPYC, Intel Xeon).", "HSE06 single point, 4 runs (159 atoms): 474 to 796 s each on 16 vCPUs (AMD EPYC, Intel Xeon)."]}